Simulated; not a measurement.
{"formula": "Y3Pt4Al2", "space_group": "C2/m", "property": "optical response and colour of a metal", "method": {"name": "r²SCAN", "program": "dft", "known_error": "In our tests on 21 metals, its reflectance near 633 nm missed the measured one by 4 percentage points in the median, but by 19 to 28 in copper, TiN and AuAl₂, and in an earlier test by 38 in VN."}, "notes": ["The spectrum is that of independent particles, without local fields or spin–orbit coupling. The free electrons' damping isn't calculated, but taken as 0.1 eV. The transitions between bands are smeared by 0.1 eV, and their lifetimes, which would smooth peaks and dips, are left out.", "A reflectance is a flat surface's at normal incidence, and the colour is that of its mirror reflection in daylight. They and ε are means over polarisations. The film is free-standing and has that mean ε, and the sunlight is AM1.5G. The sphere is far smaller than the wavelength, and a value for a range is a mean over photon energy.", "The lowest plasmon is taken as the first energy at which ε₁ rises through zero with an ε₂ under 2, or under 5 if that zero is sharp. The strongest peak of energy loss can lie far higher. Over 8 eV ε₁ often grazes zero, so the plasmon can be many eV wide, and another zero could have counted. Its energy hasn't been tested against measurement."], "structure": {"cell": {"a": 10.142, "b": 4.19, "c": 8.696, "beta": 97.52}, "sites": [["Y", "2a", 0, 0, 0], ["Y", "4i", 0.3794, 0, 0.6153], ["Pt", "4i", 0.0909, 0, 0.6339], ["Pt", "4i", 0.2882, 0, 0.908], ["Al", "4i", 0.321, 0, 0.2075]], "relaxed_in": "r²SCAN", "starting_structure": "a guess, made by putting other elements into a known structure and scaling its cell"}, "values": {"unscreened_plasma_energy_of_free_electrons_eV": 3.97, "least_unscreened_plasma_energy_over_polarisations_eV": 2.84, "polarisation_of_plasmon_and_onset": "in the direction in which the crystal conducts best", "lowest_plasmon_eV": 12.97, "interband_onset_eV": null, "reflectance_percent": {"450 nm": 44, "550 nm": 45, "633 nm": 56, "650 nm": 57}, "permittivity_at_633_nm": {"ε1": -4.5, "ε2": 12}, "interband_ε2": {"0.5 eV": 75, "0.75 eV": 53, "1 eV": 39, "1.25 eV": 23, "1.5 eV": 15, "2 eV": 11, "3 eV": 9.0, "5 eV": 7.5}, "plasmonic_quality_−ε1/ε2_at_633_nm": 0.38, "colour_CIELAB": {"L*": 75, "a*": 7, "b*": 4, "C*": 8}, "sunlight_absorbed_by_an_opaque_piece_percent": 40, "daylight_through_a_10_nm_film_percent": 39, "width_of_hyperbolic_range_eV": 0.0, "absorption_of_a_small_sphere_in_water_um2_per_um3": {"400 to 700 nm": 23, "700 to 1350 nm": 5.8}, "mean_interband_ε2_from_800_to_2500_nm": 38}, "ground_state": {"method": "r²SCAN", "program": "dft", "energy_above_hull_meV_per_atom": 62, "magnetic_order": "none"}, "notes_on_the_results": {"notes": ["The free electrons' plasma energy is 3.97 eV (5.2 along b, 3.5 nearly perpendicular to the ab plane and 2.8 at 3° from a). The plasmon is given for light polarised in the direction in which the crystal conducts best. That polarisation's ε₁ first rises through zero at 3.47 eV, but with an ε₂ of 6.4 that is too damped to count as a plasmon. The lowest zero that is sharp, or has little loss, is the plasmon at 12.97 eV.", "For light polarised in the direction in which the crystal conducts best, the ε₂ of the transitions between bands is already over 1 at 0.3 eV, the lowest energy that is looked at, so no onset is given. A clear window, in which it stays under 1 just above the plasmon, is looked for only where the plasmon lies under 5 eV.", "At 633 nm, by axis, ε is −8.3 + 9.3i along b, −3.6 + 8.9i at 40° from c and −1.7 + 18i at 48° from a. Depending on the polarisation, the reflectance runs from 51 to 65%, a contrast of 14 points.", "The absorption of a small sphere of it in water has no strong, clear peak between 0.5 and 5 eV, but rises to 56 μm² per μm³ by 5 eV. The sphere's plasmon needs ε₁ near −3.5 and a small ε₂.", "From 2.21 eV to 3.95 eV, ε₁ is negative for one polarisation and positive for another, and that is the widest of several such stretches. But to count as hyperbolic it has to be larger in size than ε₂ in both, and no such range is 0.05 eV wide. Within that stretch it comes nearest at 3.24 eV, where ε is −3.3 + 9.5i at 44° from c and 3.4 + 7.2i at 37° from a."]}, "run_times": {"this_property": ["r²SCAN single point with independent-particle optics (9 atoms, 384 k-points, 192-point k-mesh for the optics, 145 bands, k·p interpolation between the k-points): 40 s on 16 vCPUs (AMD EPYC)."]}}